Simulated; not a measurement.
{"formula": "KScGe2O6", "space_group": "C2/c", "property": "refractive index and optical absorption", "method": {"name": "r²SCAN by independent particles, moved to HSE06's gap, without excitons, local fields, phonons or spin–orbit coupling", "program": "dft", "known_error": "In our tests on 54 crystals with direct gaps over 1.2 eV, it missed the refractive index measured below the gap by 3% on average, while Abbe numbers were about a quarter too high, and absorption near the edge was often only half the measured."}, "notes": ["The remaining notes are on the crystal's structure and ground state.", "The gap in r²SCAN is typically 20 to 30% too narrow, by our tests."], "values": {"refractive_index_at_long_wavelengths": 1.76, "electronic_permittivity": 3.11, "refractive_index_at_589_nm": 1.79, "refractive_index_at_589_nm_by_polarisation": {"at 9° from c": 1.76, "along b": 1.8, "nearly perpendicular to the bc plane": 1.81}, "birefringence_at_long_wavelengths": 0.049, "birefringence_at_589_nm": 0.052, "abbe_number": 47, "onset_of_direct_absorption_at_1_per_μm_eV": 5.94, "onset_above_band_gap_eV": 0.33, "onset_of_direct_absorption_at_10_per_μm_eV": 6.51, "direct_absorption_at_589_nm_per_μm": 0, "efficiency_of_an_ideal_solar_cell_0.5_μm_thick_by_direct_absorption_percent": 0.0}, "structure": {"cell": {"a": 10.275, "b": 9.45, "c": 5.618, "beta": 104.86}, "sites": [["K", "4e", 0, 0.1889, 0.25], ["Sc", "4e", 0, 0.6013, 0.25], ["Ge", "8f", 0.2163, 0.09, 0.7959], ["O", "8f", 0.1087, 0.4309, 0.1236], ["O", "8f", 0.1464, 0.2559, 0.728], ["O", "8f", 0.1492, 0.0128, 0.0259]], "relaxed_in": "r²SCAN", "starting_structure": "a calculated one from the Open Quantum Materials Database"}, "ground_state": {"method": "r²SCAN", "program": "dft", "energy_above_hull_meV_per_atom": 0, "magnetic_order": "none"}, "notes_on_the_results": {"notes": ["Every transition is moved up by 1.17 eV, which makes the least direct gap 5.69 eV, as in HSE06. The band gap in HSE06 is 5.61 eV, and without phonons nothing is absorbed between the two.", "The transition across r²SCAN's least direct gap, at Γ, is weak: its Kane energy 2|p|²/m is 0.43 eV, as a mean over polarisations. The first transition at that point whose mean Kane energy is 1 eV or more lies 0.27 eV higher.", "Some polarisation reaches 1 per μm at 5.77 eV, and at 5.99 eV all of them do, a spread of 0.22 eV. The first polarisation lies at 9° from c and the last along b, 90° apart.", "Up to 13 eV, the mean ε₂, smoothed by 0.1 eV, has peaks of 3.7 at 7.9 eV and 3.3 at 10.6 eV.", "The onsets share the error of HSE06's gap. In our tests on crystals other than halides to which it gave 4 to 6 eV, HSE06 missed 14 measured band gaps by 0.4 eV on average, nearly always too narrow, and 28 edges of absorption by as much, either way."]}, "run_times": {"this_property": ["HSE06 single point with band energies (20 atoms, 24 k-points, bands at 3 k-points): 16 s on 16 vCPUs (AMD EPYC).", "r²SCAN single point with independent-particle optics (20 atoms, 60 k-points, 30-point k-mesh for the optics, 152 bands, k·p interpolation between the k-points): 1.9 min on 4 vCPUs (Intel Xeon).", "r²SCAN single point with independent-particle optics (20 atoms, 60 k-points, 1 k-point for the optics, 47 empty bands): 45 s on 4 vCPUs (Intel Xeon).", "Together these used 15 vCPU-minutes."]}}